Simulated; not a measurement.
{"formula": "Co2Nb2O7", "space_group": "C2/m", "property": "refractive index and optical absorption", "method": {"name": "r²SCAN+U by independent particles, moved to HSE06's gap, without excitons, local fields, phonons or spin–orbit coupling", "program": "dft", "known_error": "We have no test on magnets, and in our tests on 54 other crystals with direct gaps over 1.2 eV, it missed the refractive index measured below the gap by 3% on average."}, "notes": ["In a magnet one shift for all transitions is crude, and those within an ion's own shell, which colour many such crystals, are missing.", "The onsets share the error of HSE06's gap. In our tests on 44 magnetic insulators of 3d metals, HSE06 missed the measured gap, mostly an edge of absorption, by 0.7 eV on average, and was usually too wide.", "The remaining notes are on the crystal's structure and ground state.", "In our tests on oxides, the gap in r²SCAN with a U missed measured ones by 0.5 eV on average, and was about as often too wide as too narrow.", "r²SCAN+U can choose the wrong magnetic order, or give one to a crystal that really has none."], "values": {"refractive_index_at_long_wavelengths": 2.05, "electronic_permittivity": 4.22, "refractive_index_at_589_nm": 2.11, "refractive_index_at_589_nm_by_polarisation": {"at 22° from a": 2.07, "at 33° from c": 2.11, "along b": 2.16}, "birefringence_at_long_wavelengths": 0.083, "birefringence_at_589_nm": 0.09, "abbe_number": 25, "onset_of_direct_absorption_at_1_per_μm_eV": 4.03, "onset_above_band_gap_eV": 0.26, "onset_of_direct_absorption_at_10_per_μm_eV": 4.44, "direct_absorption_at_589_nm_per_μm": 0, "efficiency_of_an_ideal_solar_cell_0.5_μm_thick_by_direct_absorption_percent": 0.0}, "structure": {"cell": {"a": 6.656, "b": 8.522, "c": 5.285, "beta": 101.14}, "sites": [["Co", "4g", 0, 0.3108, 0], ["Nb", "4i", 0.2558, 0, 0.3997], ["O", "2c", 0, 0, 0.5], ["O", "4i", 0.4404, 0, 0.7295], ["O", "8j", 0.227, 0.1825, 0.2118]], "relaxed_in": "r²SCAN+U (U = 2.3 eV on Co)", "starting_structure": "a guess, made by putting other elements into a known structure and scaling its cell"}, "ground_state": {"method": "r²SCAN+U", "program": "dft", "energy_above_hull_meV_per_atom": 84, "magnetic_order": "antiferromagnetic"}, "notes_on_the_results": {"notes": ["Every transition is moved up by 0.87 eV, which makes the least direct gap 3.77 eV, as in HSE06. That is also its band gap.", "The transition across r²SCAN+U's least direct gap is forbidden or nearly so: its Kane energy 2|p|²/m is under 0.01 eV. The first transition at that point whose mean Kane energy is 1 eV or more lies 2.08 eV higher.", "Some polarisation reaches 1 per μm at 3.94 eV, and at 4.13 eV all of them do, a spread of 0.19 eV. The first polarisation lies along b and the last at 31° from a, 90° apart.", "Up to 11 eV, the mean ε₂, smoothed, has peaks of 4.6 at 6.8 eV and 5.2 at 8.2 eV."]}, "run_times": {"this_property": ["HSE06 single point with band energies (22 atoms, 24 k-points, bands at 6 k-points, spin-polarised): 81 s on 16 vCPUs (AMD EPYC).", "r²SCAN+U single point with independent-particle optics, 2 runs (22 atoms, 144 k-points, spin-polarised): 39 s (1 k-point for the optics, 75 empty bands) and 25 min (105 empty bands) on 16 vCPUs (AMD EPYC).", "Together these used 7.1 vCPU-hours."]}}